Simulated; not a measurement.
{"material": "amorphous SiO₂/largely crystalline HfO₂ with an oxide layer of 50% Mg and 50% W, at 3.6×10¹⁴ cations/cm²", "family": "thinner and thicker dipole layers between amorphous silica and largely crystalline hafnia", "design": {"dopant": "Mg", "codopant": "W", "share": 50, "cations": 4}, "added_cations_1e14_per_cm2": {"Mg": 1.81, "W": 1.81}, "method": "Learned potentials made this structure. NEP89 quenched the two films, and PET-MAD relaxed them, and then, with every mass set to 25 u, melted the middle of the stack at 5000 K, held it at 3200 K for 4.5 ps, cooled it to 1400 K in 9 ps and then to 100 K, and relaxed it. r²SCAN at 500 eV (PAW, Γ point, dipole correction) then relaxed it for up to 12 steps, towards 0.12 eV/Å. Atoms tagged 0 stayed where the potentials put them, and those tagged 2 moved as one body. The undoped stacks' and crystalline oxides' values were calculated beforehand in the DFT code, with the same PAW files. A threshold shift is the vacuum step of a blank, which is the same stack with a layer of HfO₂, less this stack's. The blank's layer has as many cations as this one. What HSE06 adds to the blank is taken from a blank with eight. No cell was tested for whether bonds still join the silica to the hafnia.", "check_against_measurements": "At this dose the method failed its check. With La, Al and Y, mean shifts from the blank were 0.165 V off, where predicting no shift gives 0.166, though the three came out in the measured order. From the stack with no layer, which wasn't the check's zero, they were 0.05 V off. The measured values were interpolated or scaled from other doses, and the other elements and quantities are unchecked at this one. Measured with Mg alone, in other stacks: −0.2 V (Ritzenthaler et al., ICICDT 2015) and −0.5 V (Sato et al., VLSI Symposium 2008), both at unknown doses. No measured shift was compared for W.", "limits": "There is no silicon channel, gate metal or fixed charge, and the layer was put at the interface by hand. The potentials have no explicit long-range electrostatics. PET-MAD's energies favour large dipoles more than r²SCAN's do, so it probably exaggerates differences between layers. The slab's free faces can set its gap. The melt's height is fixed by an assumed volume for each oxide, which the added thickness mostly repeats.", "note": "This is one small glass. Its step scatters from glass to glass by 0.6 to 1.2 V, depending on the layer, so only the mean of many is a prediction. A state's shares are as the DFT code divides it among the atoms, and another division would give other shares.", "zero_of_the_shifts": "The blank only adds HfO₂ to HfO₂, which should shift nothing, yet its vacuum step lies 0.21 ± 0.05 V from that of the stack with no layer, for an unknown cause. So the zero of these shifts is unsure by about that much, and those from the blank were mostly more negative than the measured ones.", "threshold_shift_of_all_cells_V": {"mean": -0.209, "standard_error": 0.069, "cells": 128, "mean_from_the_stack_with_no_layer": 0.004}, "r2SCAN": {"vacuum_step_hafnia_less_silica_eV": -0.851, "slab_gap_eV": 3.006, "highest_filled_state_shares": {"O": 0.94, "Si": 0.0, "Hf": 0.04, "W": 0.0, "Mg": 0.02}, "lowest_empty_state_shares": {"O": 0.37, "Si": 0.03, "Hf": 0.03, "W": 0.57, "Mg": 0.0}, "threshold_shift_V": -0.56, "largest_force_left_eV_per_angstrom": 0.735, "dopants": {"Mg": {"effective_coordination_number": 4.9, "oxygen_bond_angstrom": 2.074, "share_of_its_oxygens_on_Si": 0.2, "share_of_its_oxygens_on_Hf": 1.0}, "W": {"effective_coordination_number": 4.26, "oxygen_bond_angstrom": 1.811, "share_of_its_oxygens_on_Si": 0.33, "share_of_its_oxygens_on_Hf": 0.44}}, "Si_O_Si_bridges": 44, "oxygens_on_one_Si": 8, "O_O_bonds": 0}, "structure_from_the_learned_potentials": {"cell_angstrom": [10.5, 10.5, 28.0], "elements": "O Si O Si O O Si Si O Si O Si O O O O Si O O O O Si Si O O O Si O O O O O Si O O O O Si O O O O Si O O Si Si Si O O O Si O O Si O O O O O O Si Si O O O O O Si Si Si Si O Hf O O Hf O O O Hf Hf O O O Hf O Hf O Hf O O Hf O O O O Hf O O O O O Hf Hf O O Hf Hf O O Hf Hf O Hf O O Hf O O O O O O O O Hf O Hf O Hf O O O O O O Hf O O O Hf Hf Hf O O O O O O O W O Mg Mg W", "tags": "001110000111110001010111100110010101011101101011111100110110000000000011112222222112121111212222121111112121222222222121111222211122121211112111111111111111", "positions_angstrom": [[10.264, 2.8, 5.453], [2.263, 7.018, 6.997], [2.986, 4.908, 12.985], [6.947, 10.391, 12.083], [3.72, 6.666, 10.991], [3.798, 2.827, 8.242], [10.419, 5.594, 7.492], [8.931, 3.667, 5.961], [3.517, 6.931, 5.994], [4.366, 5.027, 13.908], [5.126, 1.566, 10.098], [3.892, 2.588, 9.808], [7.566, 4.064, 11.509], [4.15, 9.685, 10.554], [2.628, 7.058, 8.577], [5.298, 7.05, 7.818], [6.586, 6.3, 8.41], [7.603, 1.362, 11.924], [7.691, 7.498, 8.475], [9.206, 6.86, 10.763], [1.378, 5.684, 6.814], [0.281, 2.435, 13.701], [3.958, 9.794, 12.202], [9.151, 2.552, 10.037], [0.7, 0.262, 11.066], [4.754, 1.205, 6.3], [3.985, 2.627, 6.638], [6.753, 9.94, 10.538], [0.399, 0.828, 14.009], [5.816, 10.239, 8.271], [1.142, 0.468, 6.083], [4.212, 6.285, 14.898], [9.658, 3.0, 8.523], [2.853, 0.538, 12.452], [2.437, 2.69, 6.089], [1.348, 2.612, 12.431], [10.167, 6.987, 8.269], [6.579, 5.362, 11.518], [3.927, 3.957, 10.648], [5.444, 10.173, 12.73], [7.506, 3.908, 5.175], [1.501, 8.331, 10.508], [5.416, 10.469, 9.822], [3.308, 9.922, 7.393], [9.42, 2.844, 12.876], [5.055, 7.336, 6.23], [0.569, 9.551, 9.961], [9.092, 7.603, 9.316], [6.316, 5.674, 9.912], [4.502, 3.819, 15.006], [9.516, 9.124, 9.719], [3.11, 5.158, 11.398], [1.452, 8.335, 6.489], [1.031, 9.946, 8.489], [2.342, 7.002, 10.144], [2.498, 1.857, 10.154], [5.306, 8.948, 6.007], [1.687, 5.554, 10.639], [5.456, 5.005, 12.659], [5.923, 6.235, 5.365], [10.247, 4.506, 8.675], [1.723, 9.815, 7.068], [6.281, 4.722, 5.936], [6.855, 5.044, 7.426], [4.933, 3.802, 6.008], [8.547, 2.899, 7.344], [9.44, 5.187, 6.271], [0.447, 2.175, 7.938], [0.943, 2.064, 6.368], [4.836, 10.209, 6.965], [1.818, 1.393, 11.506], [8.456, 2.71, 11.562], [9.085, 6.71, 13.854], [0.772, 9.09, 17.22], [0.674, 6.391, 22.762], [0.669, 8.833, 22.823], [9.424, 2.445, 22.4], [2.42, 6.44, 20.803], [4.17, 6.39, 22.76], [2.421, 1.193, 20.819], [2.42, 7.686, 22.392], [4.203, 4.418, 16.896], [7.657, 10.041, 15.434], [9.42, 9.165, 21.01], [3.102, 8.74, 13.08], [5.923, 2.445, 22.401], [4.176, 0.439, 19.098], [6.002, 1.416, 18.756], [0.694, 7.793, 18.8], [2.497, 6.68, 18.688], [5.918, 6.444, 20.802], [2.279, 5.482, 16.795], [0.673, 5.028, 21.285], [2.421, 3.911, 21.003], [7.672, 8.833, 22.825], [0.672, 3.59, 22.819], [5.94, 8.439, 17.329], [9.421, 7.689, 22.393], [7.569, 10.467, 19.004], [4.114, 5.318, 18.958], [7.79, 7.69, 18.927], [6.055, 5.499, 17.121], [2.744, 3.032, 17.515], [9.523, 6.488, 18.621], [4.171, 10.279, 21.301], [0.678, 0.087, 19.231], [9.424, 6.441, 20.806], [0.818, 4.011, 16.962], [7.672, 10.281, 21.303], [5.923, 3.915, 21.006], [7.673, 1.148, 22.778], [2.422, 2.443, 22.401], [0.671, 10.28, 21.302], [9.425, 3.911, 21.001], [7.675, 5.027, 21.282], [0.675, 1.146, 22.778], [4.169, 8.831, 22.821], [9.431, 1.189, 18.722], [4.173, 1.145, 22.776], [7.833, 2.504, 18.84], [5.633, 0.627, 16.87], [9.409, 4.877, 17.192], [0.374, 2.447, 18.174], [5.922, 9.169, 21.013], [7.675, 3.59, 22.816], [5.922, 1.197, 20.819], [5.921, 7.687, 22.392], [4.158, 7.872, 19.154], [7.882, 9.018, 17.384], [9.558, 10.362, 17.254], [4.171, 5.027, 21.284], [2.42, 9.166, 21.01], [7.711, 5.223, 19.19], [9.422, 1.192, 20.82], [1.13, 8.598, 15.205], [7.67, 6.392, 22.756], [2.279, 0.042, 17.186], [2.272, 1.357, 18.596], [0.754, 5.238, 19.06], [5.552, 3.114, 17.822], [4.171, 3.588, 22.817], [7.491, 4.088, 17.56], [1.229, 9.581, 13.529], [5.86, 6.874, 18.691], [6.124, 1.642, 14.127], [0.545, 3.296, 15.071], [10.401, 8.568, 12.536], [7.104, 6.786, 12.095], [7.896, 2.466, 16.188], [7.9, 9.295, 12.809], [2.658, 8.028, 17.149], [6.842, 1.121, 15.573], [9.446, 7.794, 16.997], [2.627, 7.186, 15.399], [4.118, 9.321, 17.706], [8.756, 7.646, 12.48]]}, "structure_after_r2SCAN": {"cell_angstrom": [10.5, 10.5, 28.0], "elements": "O Si O Si O O Si Si O Si O Si O O O O Si O O O O Si Si O O O Si O O O O O Si O O O O Si O O O O Si O O Si Si Si O O O Si O O Si O O O O O O Si Si O O O O O Si Si Si Si O Hf O O Hf O O O Hf Hf O O O Hf O Hf O Hf O O Hf O O O O Hf O O O O O Hf Hf O O Hf Hf O O Hf Hf O Hf O O Hf O O O O O O O O Hf O Hf O Hf O O O O O O Hf O O O Hf Hf Hf O O O O O O O W O Mg Mg W", "tags": "001110000111110001010111100110010101011101101011111100110110000000000011112222222112121111212222121111112121222222222121111222211122121211112111111111111111", "positions_angstrom": [[10.264, 2.8, 5.453], [2.263, 7.018, 6.997], [2.968, 4.815, 12.9], [6.977, 10.342, 12.178], [3.691, 6.644, 10.983], [3.798, 2.827, 8.242], [10.419, 5.594, 7.492], [8.931, 3.667, 5.961], [3.517, 6.931, 5.994], [4.385, 4.961, 13.724], [5.205, 1.572, 10.085], [3.947, 2.552, 9.783], [7.518, 3.95, 11.39], [4.204, 9.698, 10.577], [2.628, 7.058, 8.577], [5.298, 7.05, 7.818], [6.586, 6.3, 8.41], [7.728, 1.271, 11.996], [7.691, 7.498, 8.475], [9.187, 6.87, 10.724], [1.378, 5.684, 6.814], [0.329, 2.604, 13.547], [3.99, 9.825, 12.21], [9.149, 2.475, 9.993], [0.717, 0.296, 11.028], [4.754, 1.205, 6.3], [3.985, 2.627, 6.638], [6.78, 9.919, 10.612], [0.446, 0.991, 13.861], [5.816, 10.239, 8.271], [1.142, 0.468, 6.083], [4.168, 6.26, 14.665], [9.658, 3.0, 8.523], [2.866, 0.57, 12.398], [2.437, 2.69, 6.089], [1.385, 2.711, 12.244], [10.167, 6.987, 8.269], [6.614, 5.29, 11.453], [3.89, 3.936, 10.579], [5.457, 10.148, 12.815], [7.506, 3.908, 5.175], [1.528, 8.365, 10.51], [5.477, 10.465, 9.839], [3.308, 9.922, 7.393], [9.455, 2.949, 12.737], [5.055, 7.336, 6.23], [0.552, 9.551, 9.947], [9.091, 7.619, 9.291], [6.318, 5.679, 9.891], [4.67, 3.858, 14.889], [9.502, 9.147, 9.668], [3.068, 5.122, 11.322], [1.452, 8.335, 6.489], [1.031, 9.946, 8.489], [2.326, 7.009, 10.136], [2.579, 1.751, 10.059], [5.306, 8.948, 6.007], [1.642, 5.568, 10.603], [5.426, 4.961, 12.49], [5.923, 6.235, 5.365], [10.247, 4.506, 8.675], [1.723, 9.815, 7.068], [6.281, 4.722, 5.936], [6.855, 5.044, 7.426], [4.933, 3.802, 6.008], [8.547, 2.899, 7.344], [9.44, 5.187, 6.271], [0.447, 2.175, 7.938], [0.943, 2.064, 6.368], [4.836, 10.209, 6.965], [1.859, 1.438, 11.418], [8.465, 2.648, 11.508], [9.327, 6.658, 13.747], [0.732, 9.686, 16.655], [0.648, 7.03, 22.176], [0.643, 9.472, 22.238], [9.398, 3.084, 21.815], [2.394, 7.079, 20.217], [4.144, 7.029, 22.174], [2.395, 1.832, 20.233], [2.394, 8.325, 21.806], [4.164, 5.041, 16.562], [7.298, 11.159, 14.976], [9.395, 9.804, 20.424], [3.078, 8.77, 13.05], [5.897, 3.084, 21.815], [4.141, 1.016, 18.559], [5.949, 2.039, 18.157], [0.655, 8.399, 18.194], [2.479, 7.368, 18.138], [5.892, 7.083, 20.216], [2.236, 6.096, 16.365], [0.647, 5.667, 20.699], [2.395, 4.55, 20.418], [7.646, 9.472, 22.239], [0.646, 4.229, 22.234], [5.901, 9.128, 16.699], [9.395, 8.328, 21.808], [7.535, 11.104, 18.415], [4.077, 5.972, 18.445], [7.742, 8.406, 18.343], [6.015, 6.182, 16.597], [2.711, 3.658, 17.104], [9.434, 7.132, 18.032], [4.145, 10.918, 20.715], [0.659, 0.633, 18.641], [9.398, 7.08, 20.22], [0.792, 4.619, 16.605], [7.647, 10.92, 20.718], [5.897, 4.554, 20.42], [7.647, 1.787, 22.192], [2.396, 3.082, 21.816], [0.645, 10.919, 20.716], [9.399, 4.55, 20.416], [7.649, 5.666, 20.697], [0.649, 1.785, 22.192], [4.144, 9.47, 22.236], [9.42, 1.757, 18.133], [4.147, 1.784, 22.191], [7.872, 3.057, 17.929], [5.246, 1.453, 16.302], [9.383, 5.507, 16.629], [0.379, 3.055, 17.785], [5.897, 9.808, 20.428], [7.649, 4.229, 22.23], [5.896, 1.836, 20.233], [5.895, 8.326, 21.806], [4.159, 8.533, 18.59], [7.809, 9.739, 16.746], [9.551, 10.991, 16.615], [4.145, 5.666, 20.699], [2.394, 9.805, 20.424], [7.695, 5.879, 18.595], [9.396, 1.831, 20.234], [0.988, 8.757, 14.83], [7.644, 7.032, 22.17], [2.212, 0.652, 16.572], [2.249, 1.917, 18.036], [0.687, 5.853, 18.505], [5.555, 3.84, 17.53], [4.145, 4.227, 22.232], [7.459, 4.756, 16.896], [1.139, 9.742, 13.22], [5.867, 7.567, 18.131], [5.574, 2.16, 13.294], [0.583, 3.581, 14.814], [10.274, 8.693, 12.293], [7.167, 6.645, 12.145], [7.355, 3.513, 15.215], [7.825, 9.184, 12.946], [2.719, 8.658, 16.573], [6.247, 2.113, 14.857], [9.313, 8.437, 16.416], [2.76, 7.596, 14.907], [4.104, 9.998, 17.092], [8.763, 7.609, 12.458]]}, "run_times": ["melt and quench of 2 cells with the learned potential PET-MAD, 64 runs (156 atoms): 2,168 to 6,032 s each on 4 vCPUs (AMD EPYC, Intel Xeon).", "r²SCAN relaxation, 128 runs (156 atoms): 76 to 901 s each on 16 vCPUs (AMD EPYC, Intel Xeon).", "HSE06 single point, 4 runs (156 atoms): 387 to 695 s each on 16 vCPUs (AMD EPYC)."]}